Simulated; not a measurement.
{"formula": "Ca2MgCu4Ga3", "space_group": "P-4m2", "property": "Bader charges", "method": {"name": "r²SCAN, with Bader's analysis of the density", "program": "our DFT code", "known_error": "In our tests on over 100 crystals, our DFT code's and VASP's mean charges of an element differed by 0.01 e in the median, and by about 0.3 e at most, in perchlorates, where our DFT code's match a calculation with all the electrons."}, "notes": ["Sites are numbered by element in the order of the structure's list, and are given only where an element's atoms differ by 0.05 e or more.", "A Bader charge is not an oxidation state: in a salt it's usually smaller, and in an alloy it also counts how the atoms share the space.", "Our own script averages the atoms' charges, and gives any maximum of the density on a bond between two like atoms of a non-metal or metalloid to those atoms.", "Electrons between the atoms, as in an electride, count as an atom's unless the density has a maximum there."], "structure": {"cell": {"a": 4.18, "c": 10.348}, "sites": [["Ca", "2g", 0, 0.5, 0.2646], ["Mg", "1a", 0, 0, 0], ["Cu", "1c", 0.5, 0.5, 0.5], ["Cu", "1d", 0, 0, 0.5], ["Cu", "2g", 0, 0.5, 0.8544], ["Ga", "1b", 0.5, 0.5, 0], ["Ga", "2g", 0, 0.5, 0.6213]], "relaxed_in": "r²SCAN", "starting_structure": "a calculated one from the Alexandria database"}, "values": {"mean_charges_e": {"Ca": 1.4, "Mg": 1.45, "Cu": -0.77, "Ga": -0.39}, "charges_of_unlike_sites_e": {"Cu1": -0.43, "Cu2": -0.41, "Cu3": -1.12, "Ga1": -0.61, "Ga2": -0.29}, "mean_basin_volumes_Å3": {"Ca": 14.2, "Mg": 7.1, "Cu": 20.5, "Ga": 21.0}}, "ground_state": {"method": "r²SCAN", "program": "our DFT code", "energy_above_hull_meV_per_atom": 62, "magnetic_order": "none"}, "run_times": {"this_property": ["Our DFT code, r²SCAN single point with Bader charges (10 atoms, 486 k-points): 37 s on 4 vCPUs (AMD EPYC)."]}}